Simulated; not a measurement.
{"formula": "V5Mn6Al", "space_group": "Immm", "property": "magnetic ground state among collinear orders", "method": {"name": "r²SCAN", "program": "dft", "known_error": "On metals of V to Ni other than oxides and halides in our tests, it told rightly whether a magnet has a net moment or is an antiferromagnet in 82 of 96, made strong magnets' net moments 14% too large on average, and gave moments to 13 of 22 that have no magnetic order. Its competing phases and elements may have used any of our builds. Put on one zero, their energies agreed within 0.13 meV per atom in nine of ten, but about one magnetic run in fifty ended in another state."}, "notes": ["The moments are spins alone, and a site's is that within a sphere whose radius is about 0.4 of its atom's shortest bond.", "A label such as V1 counts that element's sites, in the structure's order.", "The polarisation is averaged over about 0.1 eV.", "Moments that are too large can reverse the polarisation's sign, as they do in iron.", "In our tests r²SCAN made most magnetic metals' net moments too large, a few by over half. A weak moment can be several times too large, and even a large one may not be real.", "r²SCAN's large moments on V made several metals' volumes over 5% too large in our tests."], "caution": "Some of these results are doubtful; see the notes after them.", "values": {"magnetic_order": "ferrimagnetic", "kind_of_order_is_decided_in_this_method": true, "net_moment_μB_per_formula_unit": 4.13, "magnetisation_T": 0.3, "site_moments_μB": {"V1": -1.97, "V2": -2.01, "V3": -2.02, "Mn1": 2.74, "Mn2": 2.79, "Al": -0.1}, "spin_polarisation_at_fermi_level_percent": 58, "list_of_orders": [{"order": "the ground state's order (spins opposed in all of the Mn1–V2 pairs at 2.55 Å and all of the Mn2–V3 pairs at 2.57 Å)", "energy_meV_per_magnetic_atom": 0}, {"order": "spins opposed in all of the Mn1–V2 pairs at 2.55 Å and 2/3 of the Mn2–V3 pairs at 2.57 Å", "energy_meV_per_magnetic_atom": 193}, {"order": "no moments", "energy_meV_per_magnetic_atom": 323}]}, "structure": {"cell": {"a": 4.221, "b": 5.979, "c": 12.67}, "sites": [["V", "2a", 0, 0, 0], ["V", "4i", 0, 0, 0.339], ["V", "4j", 0.5, 0, 0.1681], ["Mn", "4h", 0, 0.2571, 0.5], ["Mn", "8l", 0, 0.2476, 0.1683], ["Al", "2d", 0.5, 0, 0.5]], "relaxed_in": "r²SCAN", "starting_structure": "a calculated one from the Alexandria database"}, "ground_state": {"method": "r²SCAN", "program": "dft", "energy_above_hull_meV_per_atom": 0}, "notes_on_the_results": {"notes": ["By their coarse meshes of k-points, the list's energies can be several meV off.", "Spins are opposed in all of the Mn1–V2 pairs at 2.55 Å and in all of the Mn1–V1 pairs at 2.56 Å.", "This is the lowest state found from 88 collinear starts. The list's distances and energies, per V or Mn atom, are from rougher runs with fewer k-points, on the structure relaxed from parallel spins. Some spins of a parallel start turned over by themselves, so there is no relaxed parallel state to compare with."]}}